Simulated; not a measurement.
{"formula": "Ba5Sn2", "space_group": "C2/c", "property": "Mössbauer parameters", "of": {"nucleus": "119Sn"}, "method": {"name": "r²SCAN", "program": "dft", "known_error": "In our tests its isomer shifts missed 27 measured ones by 0.12 mm/s on average, and its splittings were typically a quarter off, and too large for tin(II)."}, "notes": ["The parameters are for atoms at rest. Velocities are for the γ ray of 23.87 keV. The splitting has the sign of eQVzz, for the excited level's tabulated quadrupole moment Q of −132 mb (Stone, IAEA, INDC(NDS)-0833, 2021).", "The isomer shift is against CaSnO₃ or SnO₂, from the density at the nucleus by a straight line that is fitted to the measured shifts of 27 sites. How well it ranks similar crystals hasn't been tested.", "Spin–orbit coupling is left out, which can move the gradients at and beside Sn. In our tests it moved some heavy elements' by next to nothing, and Bi's in Bi₂Se₃ by over half."], "structure": {"cell": {"a": 19.143, "b": 8.379, "c": 8.336, "beta": 93.44}, "sites": [["Ba", "4e", 0, 0.0318, 0.25], ["Ba", "8f", 0.0869, 0.3617, 0.9552], ["Ba", "8f", 0.2275, 0.0473, 0.2933], ["Sn", "8f", 0.1082, 0.2373, 0.5402]], "relaxed_in": "r²SCAN", "starting_structure": "a calculated one from the Alexandria database"}, "values": {"sites": {"Sn": {"isomer_shift_mm_per_s": 1.95, "quadrupole_splitting_mm_per_s": -0.49, "Vzz_1e21_V_per_m2": 5.79, "asymmetry": 0.37, "Vzz_axis": "at 36° to its shortest bond (to Ba)"}}}, "ground_state": {"method": "r²SCAN", "program": "dft", "energy_above_hull_meV_per_atom": 52, "magnetic_order": "none"}, "notes_on_the_results": {"notes": ["By Löwdin's projections, Sn's valence shell holds 1.41 s and 3.27 p electrons, of which the p orbital along the axis of Vzz holds 1.06 electrons, and the two across it 1.11 each on average. These counts move charge from anions to cations, so they compare only between sites with like neighbours, and to about 0.03 electron. In our tests an imbalance of under 0.2 electron followed the gradient poorly. In a few test crystals an s electron was worth about +3.6 mm/s of shift, and a p electron −0.4."]}, "run_times": {"this_property": ["r²SCAN single point with electric field gradients, 2 runs (14 atoms): 15 s (144 k-points) and 43 s (320 k-points) on 16 vCPUs (AMD EPYC).", "r²SCAN single point (14 atoms, 144 k-points): 27 s on 16 vCPUs (AMD EPYC).", "Together these used 23 vCPU-minutes."]}}